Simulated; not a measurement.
{"series": "Sharp joins with Ni2Si(010)", "what_changes": "the other conductor, and with it the match of the lattices", "about": "These values are gathered from the members' own records, and the series may have further members that aren't given here. A pair of members is compared in the methods that have both. The methods disagree on it if two put it in opposite orders, each by more than any stated margin, and it's otherwise too close to tell if one is within that margin. Signs are counted likewise. A percentage is null where the mean size is within the margin. Agreement between methods doesn't show that they're right.", "quantities": [{"quantity": "the specific resistance at 300 K, in fΩ m²", "methods_and_checks": ["Landauer transmission at zero bias between perfect leads, by plane-wave DFT, with every method on one structure. The value is 1/G − (1/G₁ + 1/G₂)/2, where G₁ and G₂ are the ballistic conductances of the two leads alone. This method missed its lab check. On sharp joins of 27 pairs of elemental metals, the main method differed from the resistances measured in cold, mostly sputtered multilayers by a factor of 1.8 on average, with 16 too high, and several off by over threefold. A magnet counted by a quarter of the sum of its two spins' resistances. Without the 4 pairs that mix most in those samples the mean factor was 1.6. Where two pairs' measurements differ by over 75%, it ordered them rightly 83% of the time. Through a layer of h-BN it was many orders of magnitude under the one measurement, whose transferred sheet may not have been in clean contact. We found no usable measurement for a conducting liner, a residue or a compound's join."], "members": [{"member": "Cu(111)", "note": "20:3 cells of Cu:Ni2Si, with their closest rows 1° apart and strains of up to 2.3%. In r²SCAN, PBEsol and LAK: a crystal's potential in the slab strays from its bulk's by over 0.15 eV somewhere, so the slab may be too short.", "r²SCAN": 0.943, "PBEsol": 0.93, "LAK": 0.982}, {"member": "Ir(111)", "note": "11:2 cells of Ir:Ni2Si, with their closest rows 1° apart and strains of up to 2.0%. In r²SCAN and LAK: a crystal's potential in the slab strays from its bulk's by over 0.15 eV somewhere, so the slab may be too short.", "r²SCAN": 1.16, "PBEsol": 1.15, "LAK": 1.21, "PBEsol+SOC": 1.16}, {"member": "Mo(110)", "note": "9:2 cells of Mo:Ni2Si, with their closest rows 6° apart and strains of up to 2.4%.", "r²SCAN": 1.84, "PBEsol": 1.76, "LAK": 1.96}, {"member": "Rh(111)", "note": "11:2 cells of Rh:Ni2Si, with their closest rows 1° apart and strains of up to 1.7%.", "r²SCAN": 1.09, "PBEsol": 1.08, "LAK": 1.12}, {"member": "Ru(0001)", "note": "11:2 cells of Ru:Ni2Si, with their closest rows 1° apart and strains of up to 1.8%.", "r²SCAN": 1.5, "PBEsol": 1.5, "LAK": 1.53}, {"member": "W(110)", "note": "9:2 cells of W:Ni2Si, with their closest rows 6° apart and strains of up to 2.1%.", "r²SCAN": 2.48, "PBEsol": 2.32, "LAK": 2.73, "PBEsol+SOC": 2.62}], "agreement": {"margin": 0.02, "all methods": {"on_each_member's_sign": {"agree": 6, "disagree": 0}, "on_each_pair's_order": {"agree": 15, "disagree": 0}}, "PBEsol against r²SCAN": {"on_each_member's_sign": {"agree": 6, "disagree": 0}, "on_each_pair's_order": {"agree": 15, "disagree": 0}, "mean_difference": -0.0455, "mean_absolute_difference_as_percent_of_the_mean_size": 3.0, "mean_absolute_difference_in_changes_between_members_as_percent_of_their_mean_size": 9.9}, "LAK against r²SCAN": {"on_each_member's_sign": {"agree": 6, "disagree": 0}, "on_each_pair's_order": {"agree": 15, "disagree": 0}, "mean_difference": 0.0865, "mean_absolute_difference_as_percent_of_the_mean_size": 5.8, "mean_absolute_difference_in_changes_between_members_as_percent_of_their_mean_size": 13.4}, "PBEsol+SOC against r²SCAN": {"on_each_member's_sign": {"agree": 2, "disagree": 0}, "on_each_pair's_order": {"agree": 1, "disagree": 0}, "mean_difference": 0.07, "mean_absolute_difference_as_percent_of_the_mean_size": 3.8, "mean_absolute_difference_in_changes_between_members_as_percent_of_their_mean_size": 10.6}}}, {"quantity": "the work of adhesion (the least, where several interfaces were parted), in J/m²", "methods_and_checks": ["Plane-wave DFT, at 0 K, with the other methods as single points. Works of adhesion missed our lab check, on 12 similar pairs, nearly all with Cu. Clean cells at 0 K differed from the measurements, most of which were made hot, by 99% of their size on average (10 too high)."], "members": [{"member": "Cu(111)", "note": "20:3 cells of Cu:Ni2Si, with their closest rows 1° apart and strains of up to 2.3%.", "r²SCAN": 3.07, "PBEsol": 3.25, "RPBE": 2.3}, {"member": "Ir(111)", "note": "11:2 cells of Ir:Ni2Si, with their closest rows 1° apart and strains of up to 2.0%.", "r²SCAN": 4.27, "PBEsol": 4.49, "RPBE": 3.47}, {"member": "Mo(110)", "note": "9:2 cells of Mo:Ni2Si, with their closest rows 6° apart and strains of up to 2.4%.", "r²SCAN": 4.12, "PBEsol": 4.36, "RPBE": 3.42}, {"member": "Rh(111)", "note": "11:2 cells of Rh:Ni2Si, with their closest rows 1° apart and strains of up to 1.7%.", "r²SCAN": 4.16, "PBEsol": 4.44, "RPBE": 3.38}, {"member": "Ru(0001)", "note": "11:2 cells of Ru:Ni2Si, with their closest rows 1° apart and strains of up to 1.8%.", "r²SCAN": 4.29, "PBEsol": 4.57, "RPBE": 3.52}, {"member": "W(110)", "note": "9:2 cells of W:Ni2Si, with their closest rows 6° apart and strains of up to 2.1%.", "r²SCAN": 4.46, "PBEsol": 4.68, "RPBE": 3.76}], "agreement": {"margin": 0.05, "all methods": {"on_each_member's_sign": {"agree": 6, "disagree": 0}, "on_each_pair's_order": {"agree": 11, "disagree": 0, "too_close_to_tell": 4}}, "PBEsol against r²SCAN": {"on_each_member's_sign": {"agree": 6, "disagree": 0}, "on_each_pair's_order": {"agree": 12, "disagree": 0, "too_close_to_tell": 3}, "mean_difference": 0.237, "mean_absolute_difference_as_percent_of_the_mean_size": 5.8, "mean_absolute_difference_in_changes_between_members_as_percent_of_their_mean_size": 9.2}, "RPBE against r²SCAN": {"on_each_member's_sign": {"agree": 6, "disagree": 0}, "on_each_pair's_order": {"agree": 12, "disagree": 0, "too_close_to_tell": 3}, "mean_difference": -0.753, "mean_absolute_difference_as_percent_of_the_mean_size": 18.5, "mean_absolute_difference_in_changes_between_members_as_percent_of_their_mean_size": 9.8}}}]}